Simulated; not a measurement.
{"material": "amorphous Nd₀.₆Sc₀.₄O₁.₂₉N₀.₁₄ on monolayer WSe₂", "family": "amorphous insulators on monolayer channels", "design": {"channel": "WSe2", "host": "Nd", "guest": "Sc", "share": 0.4, "nitrogen": 0.1}, "what": "one periodic stack of amorphous Nd₀.₆Sc₀.₄O₁.₂₉N₀.₁₄ and monolayer WSe₂, with two interfaces", "formula": "Nd30Sc20W12H8N8O67Se24", "method": "A stack is periodic, with one perfect trigonal prismatic sheet of 12 formula units between the two faces of a film of the insulator. The film was melted and quenched alone by the learned potential PET-MAD, with every mass set to 25 u, and four hydrogens on each face, which extra anions balance (two H₂O in an oxide). Restraints kept it within 21 Å, the anions apart, and each hydrogen on an anion near its face. That potential, with D3's dispersion, laid the sheet on the film and set the stack's height. Then r²SCAN+rVV10 relaxed its atoms for up to about eight steps at Γ, and r²SCAN at one other k-point lined up the sheet and the film's middle by the potentials at their atoms. The insulator's edges are medians over 6 cells of the glass alone, which PET-MAD quenched and r²SCAN relaxed. They are from PBE0 with 1/ε∞ of exact exchange, in one snapshot of PET-MAD's zero-point and 300 K vibrations. The sheet is cut from the 2H crystal, as r²SCAN+rVV10 relaxes that. Its edges are the free sheet's in HSE06, each moved as spin–orbit coupling moves r²SCAN's. The code is our DFT code, but for the crystal, the spin–orbit shifts and the glass's ε∞, which are VASP's.", "check_against_measurements": {"summary": "This method failed its check, against 20 barriers for holes by photoemission on MoS₂ and WS₂ of one or more layers. A change of insulator was 1.31 eV off (root mean square), where 0.5 was allowed and predicting no change gives 1.28. The values were 1.0 eV off, and the worst, one each of TiO₂ and ZnO, 2.5 eV. Three changes of channel on silica were 0.95 eV off, against 0.57. Six conduction edges by internal photoemission were from 0.4 eV too low to 1.4 eV too high. These figures are from before hydrogen was tethered to the anions in the melt. The channel's gap, which the barrier for electrons subtracts, is unchecked, as are the density, the permittivity and the bonds.", "properties": {}}, "known_limit": "Where our DFT code holds a lanthanide's 4f shell in the core, it uses pslibrary's PAW files with an added f projector. That projector was set by agreement with VASP, so a repeat in VASP isn't wholly independent.", "caveats": ["The barriers rest on the dipoles of the film's faces, which the potential and the assumed amount of hydrogen set, and the standard errors leave that out. The potential feels no long-range field, and nothing keeps a film unpolarised. So a stack's barriers are for the film's middle, between faces whose own can differ by 2 eV. An insulator that is grown on a sheet may meet it quite differently, and its screening of the sheet's gap isn't included.", "A stack has a gap if r²SCAN gives it over 0.3 eV at its one k-point. The others are averaged in, and the mean is unsound if they are the majority.", "The learned potential treated Nd as La. DFT has Nd with its 4f shell in the core, so the edges leave out any 4f levels.", "By our own rule, a cell is partly crystallised if its cations' strongest Bragg peak is over half a perfect crystal's. Glassy ones have 0.15 to 0.4 of it, and some lie between.", "The hybrid's gaps of these glasses can miss those of real films by about 2 eV either way. Silica's is 9.9 eV against a measured 8.9 (Afanas'ev and Stesmans, 2000).", "The quick quench leaves defects in some films, such as molecules of water, or silicon with under four anions."], "this_stack": {"electron_barrier_ev": 2.474, "hole_barrier_ev": -0.044, "r2scan_gap_at_one_k_point_ev": 0.556}, "mean_of_all_stacks": {"electron_barrier_ev": 2.595, "hole_barrier_ev": -0.166, "percent_with_a_gap": 86.667}, "partly_crystallised": false, "strongest_bragg_peak_of_the_cations": 0.206, "closest_pair_across_without_hydrogen": {"atoms": "Se–O", "angstrom": 3.05}, "hydrogens_on_no_anion": 0, "oxygens_with_two_or_more_hydrogens": 0, "quench_ps": 14.7, "structure_from_learned_potential": {"lattice_angstrom": [[11.424, 0.0, 0.0], [-5.712, 9.894, 0.0], [0.0, 0.0, 27.18]], "sites_fractional": [["W", 0.1681, 0.6712, 0.0481], ["Se", 0.8348, 0.3353, 0.9882], ["Se", 0.8347, 0.3374, 0.109], ["W", 0.3383, 0.0062, 0.0487], ["Se", 0.0023, 0.6713, 0.9869], ["Se", 0.0012, 0.6712, 0.1094], ["W", 0.1684, 0.176, 0.0481], ["Se", 0.8361, 0.8389, 0.986], ["Se", 0.8341, 0.8383, 0.109], ["W", 0.3339, 0.5033, 0.0471], ["Se", 0.0019, 0.1732, 0.986], ["Se", 0.0004, 0.1706, 0.1095], ["W", 0.5031, 0.8407, 0.0471], ["Se", 0.1676, 0.505, 0.9861], ["Se", 0.1685, 0.5047, 0.1088], ["W", 0.502, 0.3383, 0.0476], ["Se", 0.1692, 0.0074, 0.9901], ["Se", 0.1672, 0.0057, 0.1082], ["W", 0.6708, 0.6715, 0.0468], ["Se", 0.3357, 0.3384, 0.986], ["Se", 0.3363, 0.3395, 0.1092], ["W", 0.8349, 0.0052, 0.0471], ["Se", 0.5015, 0.6714, 0.9862], ["Se", 0.5042, 0.6727, 0.1063], ["W", 0.6667, 0.1692, 0.0482], ["Se", 0.3336, 0.8376, 0.9871], ["Se", 0.3362, 0.8379, 0.1094], ["W", 0.835, 0.5049, 0.0478], ["Se", 0.5016, 0.1707, 0.9865], ["Se", 0.5024, 0.1729, 0.1096], ["W", 0.999, 0.8361, 0.0481], ["Se", 0.6687, 0.5035, 0.986], ["Se", 0.6691, 0.5054, 0.1087], ["W", 0.0027, 0.3375, 0.0481], ["Se", 0.6685, 0.0058, 0.9855], ["Se", 0.6686, 0.0039, 0.1091], ["Nd", 0.3679, 0.6134, 0.2123], ["O", 0.7597, 0.813, 0.7773], ["O", 0.6331, 0.314, 0.704], ["Sc", 0.7046, 0.7311, 0.3969], ["O", 0.5677, 0.0592, 0.2227], ["O", 0.2171, 0.4631, 0.3404], ["O", 0.744, 0.4898, 0.6067], ["O", 0.2047, 0.4777, 0.564], ["Nd", 0.7551, 0.0708, 0.6175], ["Nd", 0.4147, 0.7453, 0.7026], ["O", 0.9271, 0.4236, 0.8051], ["Nd", 0.0927, 0.7202, 0.6156], ["O", 0.5742, 0.0196, 0.4479], ["O", 0.4943, 0.4935, 0.5893], ["O", 0.2392, 0.895, 0.3224], ["Nd", 0.1872, 0.9089, 0.8884], ["O", 0.5338, 0.6106, 0.6914], ["Sc", 0.3708, 0.9738, 0.4637], ["O", 0.8648, 0.7359, 0.4404], ["Sc", 0.0785, 0.388, 0.6221], ["O", 0.071, 0.6057, 0.3766], ["Nd", 0.0332, 0.7938, 0.3695], ["Nd", 0.1932, 0.1436, 0.7868], ["Nd", 0.0588, 0.4284, 0.7413], ["O", 0.3318, 0.341, 0.7423], ["O", 0.7332, 0.9101, 0.4282], ["O", 0.3471, 0.1824, 0.6284], ["Sc", 0.459, 0.0645, 0.8134], ["O", 0.5388, 0.9347, 0.3145], ["Sc", 0.875, 0.4863, 0.5457], ["Nd", 0.5142, 0.5399, 0.7732], ["Sc", 0.2252, 0.8787, 0.7437], ["Nd", 0.2975, 0.7044, 0.3339], ["O", 0.1036, 0.9175, 0.5736], ["Sc", 0.377, 0.9557, 0.2624], ["O", 0.5756, 0.6819, 0.4755], ["O", 0.7125, 0.5294, 0.7869], ["O", 0.3988, 0.8787, 0.7742], ["Sc", 0.5137, 0.8201, 0.4379], ["O", 0.145, 0.0991, 0.2696], ["Sc", 0.5302, 0.0531, 0.3719], ["Nd", 0.7081, 0.6788, 0.6204], ["O", 0.9606, 0.4264, 0.4937], ["Sc", 0.9458, 0.012, 0.2923], ["O", 0.4166, 0.9401, 0.8711], ["O", 0.3092, 0.7543, 0.2514], ["O", 0.6033, 0.9759, 0.6895], ["O", 0.9568, 0.7598, 0.8523], ["N", 0.9756, 0.4848, 0.6074], ["N", 0.6783, 0.3942, 0.5007], ["O", 0.6609, 0.1999, 0.8063], ["Nd", 0.3498, 0.3889, 0.6581], ["Nd", 0.3727, 0.4663, 0.4018], ["Nd", 0.7664, 0.9077, 0.5134], ["Nd", 0.9006, 0.7198, 0.743], ["O", 0.0306, 0.023, 0.8707], ["Sc", 0.8088, 0.3877, 0.655], ["O", 0.4116, 0.1294, 0.5128], ["O", 0.8278, 0.1359, 0.5308], ["O", 0.116, 0.2237, 0.6058], ["O", 0.913, 0.273, 0.6746], ["Nd", 0.7581, 0.2338, 0.4594], ["O", 0.0106, 0.0197, 0.4947], ["O", 0.895, 0.4974, 0.7163], ["O", 0.1616, 0.8629, 0.4587], ["N", 0.0857, 0.9541, 0.737], ["O", 0.7254, 0.994, 0.8471], ["Nd", 0.9739, 0.3653, 0.3508], ["Nd", 0.0627, 0.0051, 0.6542], ["Nd", 0.4792, 0.1033, 0.6792], ["N", 0.3694, 0.3121, 0.3372], ["N", 0.8287, 0.8379, 0.3373], ["O", 0.0223, 0.671, 0.5304], ["Nd", 0.8434, 0.2421, 0.854], ["Nd", 0.0842, 0.3182, 0.5039], ["Nd", 0.7909, 0.0173, 0.7438], ["O", 0.7788, 0.0053, 0.2695], ["O", 0.1594, 0.6879, 0.8771], ["O", 0.5209, 0.7113, 0.3727], ["N", 0.4273, 0.1365, 0.4076], ["Sc", 0.6389, 0.8262, 0.3052], ["Nd", 0.1492, 0.6431, 0.4629], ["Sc", 0.2152, 0.3087, 0.2956], ["O", 0.366, 0.0854, 0.7517], ["Sc", 0.7391, 0.3817, 0.7653], ["O", 0.0142, 0.1836, 0.3284], ["O", 0.8437, 0.4467, 0.8865], ["O", 0.3108, 0.0953, 0.8446], ["O", 0.3814, 0.7941, 0.4982], ["N", 0.7223, 0.2213, 0.3631], ["O", 0.6563, 0.2053, 0.6163], ["O", 0.1161, 0.0164, 0.3757], ["Nd", 0.3599, 0.7335, 0.8423], ["O", 0.3149, 0.3025, 0.478], ["O", 0.4785, 0.1341, 0.3068], ["O", 0.967, 0.2075, 0.7854], ["O", 0.2829, 0.0149, 0.2157], ["O", 0.2389, 0.41, 0.2359], ["O", 0.6307, 0.826, 0.5838], ["Sc", 0.2988, 0.1034, 0.3448], ["Nd", 0.9634, 0.0582, 0.4084], ["N", 0.5994, 0.4904, 0.4105], ["O", 0.2746, 0.8402, 0.6766], ["Sc", 0.6934, 0.1199, 0.2828], ["O", 0.3662, 0.8368, 0.4034], ["Sc", 0.9874, 0.6043, 0.8422], ["Nd", 0.4146, 0.6271, 0.5395], ["O", 0.5434, 0.6575, 0.8589], ["O", 0.8052, 0.7273, 0.5375], ["Nd", 0.5921, 0.3601, 0.3382], ["O", 0.0913, 0.7039, 0.7759], ["O", 0.9346, 0.7586, 0.6566], ["O", 0.97, 0.2574, 0.4267], ["O", 0.8482, 0.3188, 0.2694], ["O", 0.2549, 0.5175, 0.4629], ["O", 0.854, 0.9727, 0.6683], ["O", 0.537, 0.6793, 0.2623], ["Sc", 0.4759, 0.2834, 0.4579], ["Sc", 0.7003, 0.5795, 0.478], ["Nd", 0.7995, 0.8226, 0.8593], ["Sc", 0.0021, 0.8261, 0.5054], ["O", 0.3459, 0.6093, 0.7719], ["Nd", 0.2186, 0.1336, 0.5437], ["O", 0.2195, 0.5024, 0.6725], ["Nd", 0.552, 0.3134, 0.5757], ["H", 0.1939, 0.0742, 0.2452], ["H", 0.8934, 0.3411, 0.238], ["H", 0.2211, 0.9523, 0.1919], ["H", 0.5632, 0.1143, 0.1968], ["H", 0.8016, 0.4587, 0.9152], ["H", 0.0476, 0.0907, 0.8953], ["H", 0.5175, 0.6069, 0.8893], ["H", 0.6367, 0.9713, 0.8594]]}, "structure_after_r2scan": {"lattice_angstrom": [[11.424, 0.0, 0.0], [-5.712, 9.894, 0.0], [0.0, 0.0, 27.18]], "sites_fractional": [["W", 0.1356, 0.6082, 0.05], ["Se", 0.8003, 0.2707, 0.9899], ["Se", 0.8016, 0.2746, 0.1122], ["W", 0.3036, 0.9423, 0.0504], ["Se", 0.9694, 0.608, 0.9885], ["Se", 0.9683, 0.6085, 0.1112], ["W", 0.1356, 0.1096, 0.05], ["Se", 0.8018, 0.776, 0.9873], ["Se", 0.8019, 0.7745, 0.1112], ["W", 0.2993, 0.4389, 0.0496], ["Se", 0.9681, 0.1089, 0.9887], ["Se", 0.9683, 0.1074, 0.1118], ["W", 0.4687, 0.7764, 0.0499], ["Se", 0.1335, 0.4411, 0.9882], ["Se", 0.1357, 0.4419, 0.1121], ["W", 0.4678, 0.2742, 0.0501], ["Se", 0.1365, 0.9423, 0.989], ["Se", 0.1339, 0.941, 0.1107], ["W", 0.6377, 0.6085, 0.049], ["Se", 0.3018, 0.2745, 0.988], ["Se", 0.3012, 0.2746, 0.112], ["W", 0.8009, 0.9409, 0.0499], ["Se", 0.4677, 0.6078, 0.9886], ["Se", 0.4699, 0.6066, 0.1091], ["W", 0.6335, 0.1067, 0.0511], ["Se", 0.3022, 0.7751, 0.9885], ["Se", 0.3018, 0.7749, 0.112], ["W", 0.8021, 0.4407, 0.05], ["Se", 0.4692, 0.1082, 0.9886], ["Se", 0.4673, 0.1084, 0.1125], ["W", 0.9671, 0.7741, 0.0493], ["Se", 0.6354, 0.4401, 0.9881], ["Se", 0.6356, 0.4416, 0.1111], ["W", 0.9688, 0.275, 0.0507], ["Se", 0.6341, 0.9419, 0.9886], ["Se", 0.635, 0.9407, 0.1125], ["Nd", 0.3967, 0.647, 0.2156], ["O", 0.7613, 0.8268, 0.7688], ["O", 0.6421, 0.3275, 0.7034], ["Sc", 0.7151, 0.7493, 0.3985], ["O", 0.5988, 0.0981, 0.2268], ["O", 0.2349, 0.4944, 0.3403], ["O", 0.7583, 0.5124, 0.6061], ["O", 0.2271, 0.4846, 0.5674], ["Nd", 0.7404, 0.0766, 0.6111], ["Nd", 0.4061, 0.7566, 0.7011], ["O", 0.9289, 0.4415, 0.801], ["Nd", 0.0811, 0.7302, 0.6169], ["O", 0.5844, 0.0436, 0.4501], ["O", 0.5091, 0.5139, 0.5841], ["O", 0.2545, 0.9147, 0.3234], ["Nd", 0.1662, 0.8994, 0.8725], ["O", 0.5326, 0.6322, 0.6853], ["Sc", 0.3812, 0.9947, 0.4646], ["O", 0.8766, 0.7563, 0.4419], ["Sc", 0.0832, 0.398, 0.6201], ["O", 0.0902, 0.6304, 0.38], ["Nd", 0.0493, 0.8167, 0.3753], ["Nd", 0.2008, 0.1615, 0.7784], ["Nd", 0.0494, 0.4237, 0.7355], ["O", 0.3406, 0.3582, 0.7352], ["O", 0.7463, 0.9346, 0.4293], ["O", 0.3694, 0.2106, 0.6238], ["Sc", 0.4554, 0.075, 0.8115], ["O", 0.5594, 0.9633, 0.3165], ["Sc", 0.8899, 0.5026, 0.5427], ["Nd", 0.5143, 0.5577, 0.7638], ["Sc", 0.2247, 0.8999, 0.7418], ["Nd", 0.3095, 0.7302, 0.3373], ["O", 0.1141, 0.9366, 0.5742], ["Sc", 0.4024, 0.9819, 0.2656], ["O", 0.5905, 0.7066, 0.4751], ["O", 0.7194, 0.5555, 0.7849], ["O", 0.3887, 0.8868, 0.7734], ["Sc", 0.5272, 0.8445, 0.4388], ["O", 0.1647, 0.1336, 0.2661], ["Sc", 0.5433, 0.0772, 0.3738], ["Nd", 0.7098, 0.6982, 0.6171], ["O", 0.9819, 0.449, 0.492], ["Sc", 0.9776, 0.0371, 0.2994], ["O", 0.409, 0.9509, 0.8703], ["O", 0.336, 0.7802, 0.2543], ["O", 0.5974, 0.9857, 0.6876], ["O", 0.9279, 0.7327, 0.8737], ["N", 0.9828, 0.4955, 0.6057], ["N", 0.6947, 0.4111, 0.4985], ["O", 0.6584, 0.2156, 0.8045], ["Nd", 0.3527, 0.408, 0.6497], ["Nd", 0.3878, 0.4936, 0.4016], ["Nd", 0.7804, 0.9245, 0.5122], ["Nd", 0.9046, 0.7375, 0.7385], ["O", 0.0214, 0.0104, 0.8551], ["Sc", 0.8125, 0.4026, 0.6528], ["O", 0.4197, 0.1524, 0.513], ["O", 0.8336, 0.1469, 0.5321], ["O", 0.1327, 0.2348, 0.608], ["O", 0.9113, 0.2785, 0.6725], ["Nd", 0.7748, 0.2518, 0.4599], ["O", 0.0251, 0.042, 0.4938], ["O", 0.9065, 0.5223, 0.7138], ["O", 0.1675, 0.8817, 0.4554], ["N", 0.0861, 0.976, 0.7299], ["O", 0.7431, 0.0011, 0.861], ["Nd", 0.9941, 0.3897, 0.3559], ["Nd", 0.0583, 0.0163, 0.6484], ["Nd", 0.4844, 0.1253, 0.6758], ["N", 0.3797, 0.3358, 0.3388], ["N", 0.8398, 0.8558, 0.3414], ["O", 0.0365, 0.6913, 0.5302], ["Nd", 0.8406, 0.2399, 0.8431], ["Nd", 0.1094, 0.3442, 0.5011], ["Nd", 0.7971, 0.0257, 0.7307], ["O", 0.8063, 0.032, 0.2758], ["O", 0.1607, 0.6841, 0.8751], ["O", 0.5294, 0.7321, 0.3736], ["N", 0.432, 0.1553, 0.4082], ["Sc", 0.6615, 0.8527, 0.3064], ["Nd", 0.164, 0.6665, 0.4644], ["Sc", 0.2316, 0.3394, 0.2964], ["O", 0.3673, 0.0988, 0.7475], ["Sc", 0.7453, 0.4044, 0.7636], ["O", 0.0352, 0.2147, 0.3312], ["O", 0.8667, 0.425, 0.893], ["O", 0.3026, 0.1031, 0.8384], ["O", 0.3888, 0.8143, 0.4991], ["N", 0.738, 0.2463, 0.3657], ["O", 0.6577, 0.2232, 0.6145], ["O", 0.1122, 0.0362, 0.3638], ["Nd", 0.364, 0.7479, 0.8395], ["O", 0.3177, 0.3212, 0.4776], ["O", 0.4887, 0.1573, 0.3091], ["O", 0.9661, 0.2143, 0.7784], ["O", 0.305, 0.0295, 0.2133], ["O", 0.2676, 0.4396, 0.2344], ["O", 0.6293, 0.8419, 0.5786], ["Sc", 0.3097, 0.126, 0.344], ["Nd", 0.972, 0.0754, 0.4101], ["N", 0.6067, 0.5113, 0.4128], ["O", 0.2604, 0.8404, 0.6759], ["Sc", 0.725, 0.1493, 0.2883], ["O", 0.3806, 0.8632, 0.405], ["Sc", 0.9781, 0.5992, 0.8475], ["Nd", 0.4283, 0.6482, 0.5369], ["O", 0.5429, 0.6771, 0.8554], ["O", 0.8187, 0.7509, 0.5386], ["Nd", 0.6009, 0.3785, 0.3438], ["O", 0.0853, 0.7607, 0.7903], ["O", 0.9264, 0.7715, 0.655], ["O", 0.9822, 0.2731, 0.428], ["O", 0.888, 0.3453, 0.2749], ["O", 0.2725, 0.5429, 0.4638], ["O", 0.847, 0.9808, 0.6565], ["O", 0.5764, 0.7135, 0.2581], ["Sc", 0.4818, 0.3029, 0.4581], ["Sc", 0.7119, 0.5977, 0.479], ["Nd", 0.7929, 0.8178, 0.8494], ["Sc", 0.0146, 0.8468, 0.5061], ["O", 0.3528, 0.6262, 0.77], ["Nd", 0.2324, 0.1536, 0.5446], ["O", 0.2165, 0.5109, 0.6728], ["Nd", 0.5684, 0.3388, 0.5732], ["H", 0.2167, 0.112, 0.243], ["H", 0.944, 0.3609, 0.2463], ["H", 0.2213, 0.951, 0.2041], ["H", 0.5915, 0.1663, 0.2086], ["H", 0.8074, 0.4283, 0.9172], ["H", 0.037, 0.0818, 0.8777], ["H", 0.5149, 0.6145, 0.8826], ["H", 0.6583, 0.9699, 0.8783]]}, "definitions": "The barrier for holes is the channel's valence edge less the insulator's, and that for electrons is the insulator's conduction edge less the channel's. By our own rule, the glass's valence edge passes over one filled level for every 20 anions, which in oxides usually puts it 0.2 to 0.7 eV under the highest, and with nitrogen can put it further. Its conduction edge passes over up to as many empty levels that are spread over fewer than ten atoms.", "run_times": ["r²SCAN and HSE06 on the channel in our DFT code, 2 runs (3 to 12 atoms): 24 to 45 s each on 16 vCPUs (AMD EPYC, Intel Xeon).", "melt, quench and vibrations of the glass with PET-MAD, 6 runs (97 atoms): 1,267 to 1,972 s each on 4 vCPUs (AMD EPYC, Intel Xeon).", "r²SCAN relaxation of the glass in our DFT code, 6 runs (97 atoms): 132 to 431 s each on 16 vCPUs (AMD EPYC, Intel Xeon).", "levels of the glass in our DFT code, once with HSE06 and twice with dielectric-dependent PBE0, 6 runs (97 atoms): 214 to 606 s each on 16 vCPUs (AMD EPYC, Intel Xeon).", "melt and quench of the film with PET-MAD, 16 runs (133 atoms): 885 to 2,456 s each on 4 vCPUs (AMD EPYC, Intel Xeon).", "relaxation of the sheet on the film with PET-MAD and D3, 16 runs (169 atoms): 259 to 741 s each on 4 vCPUs (AMD EPYC, Intel Xeon).", "r²SCAN+rVV10 relaxation of the stack in our DFT code, 15 runs (169 atoms): 97 to 375 s each on 16 vCPUs (AMD EPYC, Intel Xeon).", "r²SCAN+rVV10 relaxation of the stack in our DFT code, with no result as it stopped with an error, 2 runs: 35 to 36 s each on 16 vCPUs (AMD EPYC)."]}